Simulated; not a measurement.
{"formula": "Ca5CdSe6", "space_group": "C2/m", "property": "orbital make-up of the electronic states", "method": {"name": "r²SCAN+rVV10, with Löwdin's projections of the states", "program": "our DFT code", "known_error": "In our tests on 61 crystals, our DFT code and VASP agreed within 0.05 eV on a centre and 1 point on a share nine times in ten, but another choice of orbitals often changes a share by 10 to 60% of itself, and typically moves a centre by 0.1 eV, or by 0.3 for an early metal's d and 0.7 for a metal's p."}, "notes": ["Our DFT code projects the states on free atoms' orbitals, made orthogonal by Löwdin's method, and our own script averages over energy, so counts and shares are approximate.", "A shell's centre is the mean energy of the middle 80% of its filled states, over all its element's atoms, and its marks are the means around their 10% and 90% points. Its count includes its share of the bonds, so a formally empty shell has one too.", "In our tests against measurement (in arXiv:1505.05245 and arXiv:2007.11150), r²SCAN put the d states of Zn and Cd 1.6 to 3.2 eV too high.", "Energies are from the valence-band top, and states are counted down to −17 eV. A shell may have gaps between its marks, so its centre is a mean and needn't be a level. Weight in a distant band can pull a mark far out, and the centre too.", "The shares of the highest filled and the lowest empty state are means over any states that are degenerate with them. Those within 0.3 eV can differ, since a flatter band nearby can outweigh that state.", "The empty d shell of Ca is projected on for the shares, and not for the counts.", "The d shell of Ca is wide enough to take in part of the neighbours' states, so its weight in the filled states can be too high.", "These states are calculated without spin–orbit coupling, which would split Se 4p.", "The remaining notes are on the crystal's structure and ground state.", "The gap in r²SCAN+rVV10 is typically 20 to 30% too narrow, by our tests."], "caution": "Some of these results are doubtful; see the notes after them.", "structure": {"cell": {"a": 7.189, "b": 12.454, "c": 7.188, "beta": 109.45}, "sites": [["Ca", "2a", 0, 0, 0], ["Ca", "4g", 0, 0.3335, 0], ["Ca", "4h", 0, 0.1668, 0.5], ["Cd", "2d", 0, 0.5, 0.5], ["Se", "4i", 0.254, 0, 0.7461], ["Se", "8j", 0.2466, 0.3358, 0.7473]], "relaxed_in": "r²SCAN+rVV10", "starting_structure": "a calculated one from the Alexandria database"}, "values": {"filled_shells": {"Cd 4d": {"electrons_per_atom": 10.0, "centre_eV": -7.77, "lower_mark_eV": -7.8, "upper_mark_eV": -7.7}, "Se 4p": {"electrons_per_atom": 5.4, "centre_eV": -1.53, "lower_mark_eV": -2.9, "upper_mark_eV": -0.5}}, "shares_within_0.3_eV_of_the_valence_band_top_percent": {"Se 4p": 93, "Ca 3d": 5, "Cd 4d": 1, "the rest": 1}, "shares_within_0.3_eV_of_the_conduction_band_bottom_percent": {"Ca 3d": 40, "Se 4p": 9, "the rest": 51}, "shares_of_the_highest_filled_state_percent": {"Se 4p": 99, "the rest": 1}, "shares_of_the_lowest_empty_state_percent": {"Ca 3d": 13, "Se 4p": 8, "the rest": 79}}, "ground_state": {"method": "r²SCAN+rVV10", "program": "our DFT code", "energy_above_hull_meV_per_atom": 27, "magnetic_order": "none"}, "notes_on_the_results": {"notes": ["The rest of the states lies in shells that aren't named, such as most elements' outer s, or in no orbital, as between the atoms. At the conduction-band bottom it is so large that the named shells are a poor description. Most metals' empty p shells aren't projected on, so their neighbours' counts and shares take in part of that weight."]}, "run_times": {"this_property": ["Our DFT code, r²SCAN+rVV10 single point with density of states, 2 runs (12 atoms, 100 k-points, 800-point k-mesh for the density of states): 38 to 58 s each on 16 vCPUs (Intel Xeon).", "Of these, the runs added for the analysis of the shells (methods run: r²SCAN+rVV10) used 15 vCPU-minutes.", "Of these, the runs added for the analysis of the band edges (methods run: r²SCAN+rVV10) used 10 vCPU-minutes.", "A calculation may also rest on runs that weren't added for it."]}}